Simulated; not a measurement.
{"material": "amorphous Hf₃₁Zr₂₉La₂₁Nb₁₉ oxide", "nominal_atomic_percent": {"Hf": 10.37, "La": 7.02, "Nb": 6.35, "O": 66.56, "Zr": 9.7}, "how_its_cells_were_made": "The learned potential PET-MAD-S 1.6 cooled 6 melts of about 101 atoms (starting temperature 4200 to 4500 K) at 93 to 99 K/ps, with its pressure corrected to DFT's, to 45% of their starting temperature, and then to 300 K in a few ps. VASP, in r²SCAN+rVV10 without spin, then relaxed each glass's atoms and volume at 0 K. Springs kept the hot anions from pairing. So fast a quench leaves more disorder than a real glass has, and the composition may really crystallise or unmix.", "cells": 6, "density": {"method": "The volume that VASP's r²SCAN+rVV10 gave after the learned potential's quench.", "known_error": "It was 4% from the measured density (root mean square) in 45 oxide glasses and dense films.", "g_per_cm3": 6.58}, "thermal_conductivity": {"method": "Calculated by the harmonic theory of Allen and Feldman, in r²SCAN+rVV10 without spin, by our plane-wave PAW DFT code. That relaxed each cell's atoms again at its volume, to 0.003 eV/Å, and found its force constants by perturbation theory, at 500 eV and Γ. They were interpolated to 4×4×4 wavevectors, with the long-ranged forces of the Born charges. A mode's diffusivity sums its couplings to the others by the heat flux, and we gave that sum's delta function a Gaussian's standard deviation of 1 to 1.1 meV, which is four spacings of the lower half of the modes. The modes have Bose–Einstein statistics, and the structure is frozen at every temperature. Anharmonicity, the long free paths of sound waves, any electrons' heat and a film's interfaces are left out.", "known_error": "It usually reads low, and it failed its check on films. For about 55 bulk oxide glasses at room temperature, it gave a median 0.8 of the measured value, and 0.65 to 1.1 for eight in ten. About a quarter of those were measured as diffusivities, which we multiplied by our own heat capacities. For 19 oxide and nitride films the median was 0.8 too, but that range was 0.5 to 1.6, and it predicted the changes between one laboratory's films no better than assuming none. In–Zn and In–Ga–Zn oxides read 0.45 to 0.75, and no oxide of Hf or Zr could be checked. Other temperatures are nearly unchecked, and the cold values can be much lower still, as Si₃N₄'s was at 100 K.", "numerical_tests": "In tests on three to fourteen oxide cells each, other k-points, a higher cutoff or HSE06 moved the value at 300 K by under 2%. Twice the atoms moved Al₂O₃'s by 2%, and SiO₂'s by −1 ± 8%. VASP's force constants, with our own sum, agreed within 3% in two cells.", "cautions": ["Some of these results are doubtful; see the notes after them."], "at_300_k_w_per_m_k": 0.817, "its_standard_error_over_the_cells": 0.01, "by_cell_at_300_k_w_per_m_k": {"1": 0.829, "2": 0.77, "3": 0.842, "4": 0.805, "5": 0.837, "6": 0.821}, "thermal_diffusivity_at_300_k_mm2_per_s": 0.347, "by_temperature_w_per_m_k": {"100 K": 0.416, "150 K": 0.569, "200 K": 0.681, "250 K": 0.761, "300 K": 0.817, "400 K": 0.888, "500 K": 0.927, "600 K": 0.951}, "notes_on_the_results": {"cautions": ["In cell 5, the Bragg reflections are near or over our limit for a glass, so there may be some crystalline order.", "In cells 3, 4 and 5, some interpolated modes away from Γ are imaginary, and are left out."]}}, "minimum_thermal_conductivity": {"method": "Cahill and Pohl's formula, for comparison, with the speeds of sound from Voigt's averages of VASP's r²SCAN+rVV10 elastic constants. For those a learned potential proposed how the ions follow a strain.", "known_error": "For about 75 oxides and nitrides, the value at 300 K was a median 1.0 times the measured one, and 0.7 to 1.6 for eight in ten. Such cells' Young's moduli average about a fifth under the measured ones, so the speeds are probably a tenth low.", "longitudinal_and_transverse_speeds_km_per_s": [4.81, 2.53], "at_300_k_w_per_m_k": 0.87, "at_high_temperature_w_per_m_k": 0.97}, "thermodynamics": {"method": "Our harmonic sums over the same r²SCAN+rVV10 modes of our DFT code, at constant volume.", "known_error": "They weren't checked against measurements. They leave out anharmonicity, expansion, the glass transition and the configurational entropy.", "heat_capacity_j_per_g_k": {"100 K": 0.155, "150 K": 0.23, "200 K": 0.286, "250 K": 0.328, "300 K": 0.358, "400 K": 0.396, "500 K": 0.418, "600 K": 0.431}, "vibrational_entropy_at_300_k_j_per_k_and_mole_of_atoms": 21.0, "zero_point_energy_mev_per_atom": 65.2}, "vibrations": {"method": "Our sums over the same harmonic r²SCAN+rVV10 modes and Allen–Feldman diffusivities of our DFT code, with the cells pooled. A participation ratio is 1 where all atoms share a mode's energy equally.", "known_error": "They weren't checked against measurements. In four cells of various glasses, VASP's wavenumbers agreed within about 5 cm⁻¹ (root mean square). So small a cell describes the lowest band poorly, and overstates a localised mode's participation ratio.", "columns": ["per cent of the modes", "their mean diffusivity in mm²/s", "per cent of the conductivity at 300 K", "their mean participation ratio at Γ", "per cent of the infrared intensity at Γ, by the Born charges of every cell"], "by_wavenumber_per_cm": {"0 to 50": [2.2, 0.804, 6.5, 0.2, 0.2], "50 to 100": [8.3, 0.494, 15.1, 0.24, 1.1], "100 to 150": [10.1, 0.406, 14.9, 0.3, 2.3], "150 to 200": [9.4, 0.35, 11.6, 0.38, 4.3], "200 to 250": [8.7, 0.3, 8.9, 0.4, 7.4], "250 to 300": [8.3, 0.285, 7.7, 0.39, 9.6], "300 to 350": [7.6, 0.29, 6.8, 0.38, 13.4], "350 to 400": [7.3, 0.3, 6.3, 0.35, 13.4], "400 to 450": [7.0, 0.294, 5.5, 0.33, 9.8], "450 to 500": [6.4, 0.272, 4.3, 0.29, 8.8], "500 to 550": [5.5, 0.287, 3.6, 0.27, 8.4], "550 to 600": [4.9, 0.292, 2.9, 0.25, 6.7], "600 to 650": [3.5, 0.313, 2.0, 0.26, 4.1], "650 to 700": [2.9, 0.316, 1.6, 0.25, 3.7], "700 to 750": [2.7, 0.294, 1.2, 0.23, 2.5], "750 to 800": [2.4, 0.23, 0.7, 0.17, 2.3], "800 to 850": [1.7, 0.123, 0.2, 0.09, 1.0], "850 to 900": [0.9, 0.065, 0.1, 0.05, 1.0], "900 to 950": [0.2, 0.04, 0.0, 0.04, 0.2]}}, "dielectric_response": {"method": "Perturbation theory in r²SCAN+rVV10 by our DFT code, on a shifted 2×2×2 mesh, with the ions' part from the harmonic modes at Γ. One soft mode can dominate that part in a cell, so these are medians over every cell.", "known_error": "These weren't themselves checked against measurements. In 356 oxide cells both constants were a median 2% above those of a method in VASP, whose static constant erred by about 25% against measured oxides. That one was 1.6 to 1.8 times too high for five of nine films with much La or Zr, and only 0.4 to 0.6 of the four highest measured constants, those of Nb₂O₅, SrTa₂O₆, LaLuO₃ and a bismuth borate.", "electronic_dielectric_constant": 4.47, "static_dielectric_constant": 23.5, "mean_born_charges_e": {"Hf": 5.0, "La": 4.36, "Nb": 5.54, "O": -2.53, "Zr": 5.2}}, "run_times": ["r²SCAN+rVV10 relaxation, perturbation theory with a field and Allen–Feldman sums in our DFT code, 6 runs (99 to 104 atoms): 656 to 780 s each on 16 vCPUs (AMD EPYC)."]}